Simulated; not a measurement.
{"material": "Fm-3m PtIn₂(111) on Cmcm TaB(010)", "family": "joints between two conductors", "design": {"substrate": "TaB", "film": "PtIn2", "fit": 1}, "method": "One abrupt interface between two stoichiometric slabs in vacuum, at 0 K, with the film strained to the substrate. Each crystal was relaxed beforehand in r²SCAN+rVV10 in VASP. The learned potential PET-MAD ranked its faces and endings, and with D3 chose the arrangement, and but for a ferromagnet set the film's thinning and inner displacements and each slab's far face, which DFT holds as they are. r²SCAN+rVV10 in our DFT code (PAW, 480 eV, dipole correction) relaxed up to 6 Å on each side of the interface, and the same atoms of each slab alone, for up to three pairs of endings. The values are those of the pair with the highest work of separation less what its two cuts cost in the potential.", "check_against_measurements": {"summary": "The works were compared with published values for 30 pairs. The 6 pairs of solid elements, whose values rest on estimated surface energies, were 0.27 J/m² off (root mean square), but the 24 of a metal on a carbide, nitride or boride, mostly measured as liquid drops and then raised by 28% (the median by which the solid metals' calculated surface energies exceed their liquids' measured surface tensions), were 1.3 J/m² too high on average, and their differences hardly beat predicting none (1.15 against 1.26 J/m²). The work functions of 41 faces, nearly all of elements, were 0.31 eV off, and 0.11 eV too low on average. Works between other compounds, and the distance, are unchecked. About a fifth of the library was added after this comparison: most of its magnets, ordered alloys and semimetals, every crystal of over 24 atoms, and those with Pr, Nd or a noble gas.", "properties": {"work of separation": {"bar": "missed, with an error in a change of 1.18 J/m², against a bar of 0.45 and 1.44 for predicting no change", "least_change_taken_as_resolved": "1.45 J/m²"}, "contact potential": {"bar": "missed, with an error in a change of 0.41 eV, against a bar of 0.30 and 0.82 for predicting no change", "least_change_taken_as_resolved": "0.45 eV"}}}, "known_limit": "Where a line on other endings gives only their values, their warnings weren't printed. Such an ending may have a field, charge in its bands, next to no gap or rearranged atoms, as about half of those in a test of junctions did.", "warnings": ["Nothing tests whether the two crystals would react, or whether this interface could be grown. Other faces, endings or oxygen contents can give very different values."], "caution": "Some of these results are doubtful; see the notes after them.", "substrate": {"formula": "TaB", "space_group": "Cmcm", "lattice_lengths_A": [3.273, 8.664, 3.15], "face": "(010)", "cells_in_the_ending": 1, "outer_planes_before_relaxing": "Ta, B at 0.7 Å, B at 1.8 Å, Ta at 2.5 Å", "bare_work_function_eV": 4.41}, "film": {"formula": "PtIn2", "space_group": "Fm-3m", "lattice_lengths_A": [6.387, 6.387, 6.387], "face": "(111)", "cells_in_the_ending": 1, "outer_planes_before_relaxing": "In, Pt at 0.9 Å, In at 1.8 Å", "bare_work_function_eV": 4.28}, "fit": "3 cells of PtIn₂(111) on 5 of TaB(010), with [10-1] along [101], in 51.6 Å² and 96 atoms; the film is strained by +1.4% and −4.0% in the plane and +2.0% along its normal", "values": {"work_of_separation_J_per_m2": 3.4, "shortest_distance_across_A": 2.35, "contact_potential_eV": -0.13}, "standard_errors": {}, "definitions": {"work_of_separation_J_per_m2": "The energy to part the interface into two relaxed slabs, with the film still strained.", "shortest_distance_across_A": "The shortest distance between an atom of the substrate and one of the film.", "contact_potential_eV": "The film's work function less the substrate's, on the bare faces that join."}, "search": ["the learned potential PET-MAD, with D3's dispersion, relaxed 32 placings of 2 pairs of endings, and has a work of separation of 3.14 J/m² for this one", "TaB ends, before relaxing and in one cell of its face, in Ta, B at 0.7 Å, B at 1.8 Å, Ta at 2.5 Å", "PtIn₂ ends, before relaxing and in one cell of its face, in In, Pt at 0.9 Å, In at 1.8 Å"], "other_endings": ["in the same DFT with TaB ending in B, Ta at 0.7 Å, Ta at 2.5 Å, which ranks 1.49 J/m² behind: contact potential −0.64 eV and work of separation 1.82 J/m²"], "bonding": "shortest distance across 2.35 Å (Pt–B, the film's atom first); contacts within 1.17 times their covalent radii and 0.7 Å of both atoms' shortest: Pt–B 3.9 per nm² at 2.35–2.55 Å, Pt–Ta 17.5 per nm² at 2.71–3.19 Å, In–Ta 21.3 per nm² at 2.83–3.37 Å", "structure": {"cell_A": [[3.15, 3.273, 0.0], [-9.451, 6.546, 0.0], [0.0, 0.0, 40.32]], "symbols": "Ta B B Ta Ta B B Ta Ta B B Ta Ta B B Ta Ta B B Ta Ta B B Ta Ta B B Ta Ta B B Ta Ta B B Ta Ta B B Ta Ta B B Ta Ta B B Ta Ta B B Ta Ta B B Ta Ta B B Ta In Pt In In Pt In In Pt In In Pt In In Pt In In Pt In In Pt In In Pt In In Pt In In Pt In In Pt In In Pt In", "substrate_atoms": 60, "positions_from_the_learned_potential_A": [[-5.52, 6.55, 7.04], [-3.94, 8.18, 7.8], [-5.51, 8.18, 8.78], [-7.09, 6.54, 9.54], [-5.51, 8.18, 11.34], [-7.09, 6.55, 12.07], [-5.51, 6.55, 13.11], [-7.08, 4.91, 13.84], [-5.5, 6.54, 15.65], [-3.93, 8.16, 16.38], [-5.51, 8.2, 17.37], [-7.05, 6.53, 18.04], [-2.37, 3.27, 7.04], [-0.79, 4.91, 7.8], [-2.36, 4.91, 8.78], [-3.94, 3.27, 9.54], [-2.36, 4.91, 11.34], [-3.94, 3.27, 12.07], [-2.36, 3.27, 13.11], [-0.79, 4.91, 13.84], [-2.37, 3.27, 15.68], [-0.8, 4.92, 16.46], [-2.37, 4.9, 17.41], [-4.01, 3.32, 18.22], [-2.37, 6.55, 7.04], [-3.94, 4.91, 7.8], [-5.51, 4.91, 8.78], [-3.94, 6.54, 9.54], [-5.51, 4.91, 11.34], [-3.94, 6.55, 12.07], [-2.36, 6.55, 13.11], [-3.93, 4.91, 13.84], [-2.35, 6.54, 15.66], [-3.93, 4.91, 16.42], [-5.5, 4.91, 17.37], [-3.9, 6.54, 18.19], [-8.67, 6.55, 7.04], [-7.09, 8.18, 7.8], [0.79, 1.63, 8.78], [2.36, 3.27, 9.54], [0.79, 1.64, 11.34], [2.36, 3.27, 12.07], [-8.66, 6.55, 13.11], [-7.09, 8.18, 13.84], [-8.66, 6.56, 15.66], [-7.09, 8.21, 16.39], [0.79, 1.64, 17.4], [2.32, 3.3, 18.18], [0.79, 3.27, 7.04], [-0.79, 1.63, 7.8], [0.79, 4.91, 8.78], [-0.79, 3.27, 9.54], [-2.36, 1.64, 11.34], [-0.79, 3.27, 12.07], [0.79, 3.27, 13.11], [-0.79, 1.64, 13.84], [0.78, 3.28, 15.67], [-0.8, 1.64, 16.4], [-2.38, 1.65, 17.42], [-0.76, 3.26, 18.17], [-5.52, 8.02, 33.28], [2.18, 3.33, 32.39], [-7.97, 7.36, 31.4], [2.18, 3.29, 29.6], [-7.98, 7.34, 28.64], [-5.53, 8.1, 27.66], [-7.98, 7.3, 25.85], [-5.5, 8.06, 24.94], [2.17, 3.4, 24.03], [-5.5, 8.06, 22.31], [2.18, 3.39, 21.33], [1.1, 1.29, 20.14], [-4.47, 3.66, 33.28], [-6.22, 5.51, 32.39], [-3.77, 6.27, 31.4], [-6.22, 5.47, 29.6], [-3.78, 6.25, 28.64], [-4.48, 3.74, 27.66], [-3.78, 6.21, 25.85], [-4.47, 3.66, 24.77], [-6.17, 5.54, 23.89], [-4.44, 3.46, 21.86], [-5.44, 8.19, 19.72], [-5.8, 5.42, 20.42], [-0.27, 2.57, 33.28], [-2.02, 4.42, 32.39], [-2.72, 1.91, 31.4], [-2.02, 4.38, 29.6], [0.42, 5.16, 28.64], [-0.28, 2.65, 27.66], [0.43, 5.12, 25.85], [-0.31, 2.66, 24.92], [-2.1, 4.51, 23.79], [-0.39, 2.73, 22.2], [-2.24, 4.71, 19.91], [-2.58, 1.85, 20.19]], "relaxed_positions_A": [[-5.52, 6.55, 7.04], [-3.94, 8.18, 7.8], [-5.51, 8.18, 8.78], [-7.09, 6.54, 9.54], [-5.51, 8.18, 11.34], [-7.09, 6.55, 12.07], [-5.51, 6.55, 13.11], [-7.09, 4.91, 13.84], [-5.51, 6.54, 15.67], [-3.93, 8.15, 16.42], [-5.52, 8.2, 17.38], [-7.05, 6.52, 18.1], [-2.37, 3.27, 7.04], [-0.79, 4.91, 7.8], [-2.36, 4.91, 8.78], [-3.94, 3.27, 9.54], [-2.36, 4.91, 11.34], [-3.94, 3.27, 12.07], [-2.36, 3.27, 13.11], [-0.79, 4.91, 13.85], [-2.37, 3.28, 15.7], [-0.79, 4.92, 16.48], [-2.36, 4.9, 17.39], [-4.03, 3.34, 18.26], [-2.37, 6.55, 7.04], [-3.94, 4.91, 7.8], [-5.51, 4.91, 8.78], [-3.94, 6.54, 9.54], [-5.51, 4.91, 11.34], [-3.94, 6.55, 12.07], [-2.36, 6.55, 13.11], [-3.94, 4.91, 13.84], [-2.36, 6.53, 15.67], [-3.94, 4.9, 16.44], [-5.51, 4.9, 17.39], [-3.89, 6.51, 18.26], [-8.67, 6.55, 7.04], [-7.09, 8.18, 7.8], [0.79, 1.63, 8.78], [2.36, 3.27, 9.54], [0.79, 1.64, 11.34], [2.36, 3.27, 12.07], [-8.66, 6.55, 13.11], [-7.09, 8.18, 13.85], [-8.66, 6.56, 15.67], [-7.09, 8.21, 16.43], [0.79, 1.63, 17.4], [2.31, 3.32, 18.23], [0.79, 3.27, 7.04], [-0.79, 1.63, 7.8], [0.79, 4.91, 8.78], [-0.79, 3.27, 9.54], [-2.36, 1.64, 11.34], [-0.79, 3.27, 12.07], [0.79, 3.27, 13.11], [-0.79, 1.64, 13.85], [0.78, 3.28, 15.68], [-0.79, 1.64, 16.44], [-2.39, 1.66, 17.43], [-0.76, 3.26, 18.21], [-5.51, 7.99, 33.38], [2.19, 3.3, 32.49], [-7.96, 7.33, 31.5], [2.19, 3.26, 29.7], [-7.97, 7.31, 28.73], [-5.52, 8.07, 27.76], [-7.97, 7.27, 25.94], [-5.48, 8.03, 25.01], [2.2, 3.36, 24.13], [-5.46, 8.07, 22.36], [2.18, 3.4, 21.41], [1.04, 1.35, 20.16], [-4.46, 3.63, 33.38], [-6.21, 5.48, 32.49], [-3.76, 6.24, 31.5], [-6.21, 5.44, 29.7], [-3.77, 6.22, 28.73], [-4.47, 3.71, 27.76], [-3.77, 6.18, 25.94], [-4.47, 3.65, 24.89], [-6.14, 5.52, 23.91], [-4.41, 3.4, 21.99], [-5.46, 8.16, 19.73], [-5.81, 5.39, 20.54], [-0.26, 2.54, 33.38], [-2.01, 4.39, 32.49], [-2.71, 1.88, 31.5], [-2.01, 4.35, 29.7], [0.43, 5.13, 28.73], [-0.27, 2.62, 27.76], [0.44, 5.08, 25.94], [-0.29, 2.62, 25.07], [-2.06, 4.44, 23.96], [-0.33, 2.67, 22.38], [-2.28, 4.78, 19.93], [-2.56, 1.86, 20.24]], "largest_force_eV_per_A": 0.053}, "notes_on_the_results": {"warnings": ["The interface has rearranged, moving an atom of Pt in PtIn₂ by 2.9 Å. The work includes that, and another search could end elsewhere."]}, "run_times": ["structure search with the learned potential PET-MAD and D3 (96 atoms): 186 s on 16 vCPUs (AMD EPYC).", "r²SCAN+rVV10 relaxation of a slab in our DFT code, 5 runs (36 to 96 atoms): 66 to 271 s each on 16 vCPUs (AMD EPYC, Intel Xeon).", "r²SCAN+rVV10 single point of a slab in our DFT code, 5 runs (36 to 96 atoms): 41 to 192 s each on 16 vCPUs (AMD EPYC, Intel Xeon)."]}